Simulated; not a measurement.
{"material": "amorphous Si₅₈H₃₇O₅ at 1.886 g/cm³", "family": "covalent amorphous films", "design": {"base": "Si", "second": "O", "second_percent": 5, "third": "H", "third_percent": 37, "fourth": null, "fourth_percent": 0, "packing": 88}, "nominal_atomic_percent": {"H": 37.0, "O": 5.0, "Si": 58.0}, "method": "One cell of this glass, which learned potentials quenched from the melt and DFT then relaxed. One cell's values scatter about the glass's. Springs hindered gas molecules from forming while it was hot, and O from bonding to C or H. The density is an input. So fast a quench leaves far more dangling bonds than a real film has, and the composition may really crystallise or unmix. VASP then calculated the cells in r²SCAN+rVV10 at one k-point, without spin. A cell counts as relaxed if no force is over 0.15 eV/Å. A learned potential proposes how the ions follow a strain or a field, and directions in which it slides are pinned. That can leave one cell's modulus a fifth too high. The moduli are Voigt's averages, an upper bound. Neighbours are counted within 0.4 Å of the sum of their covalent radii but not across four-membered rings, and their means are over the atoms other than hydrogen. The mean bond length averages each kind of bond's median, and leaves out bonds to hydrogen. The formation energy is from the elements' crystals and molecules, whose runs had their own cutoff and k-meshes, with no correction. The electrons' responses are plain r²SCAN's. The spectrum is of independent electrons on a finer mesh, with the empty bands raised by HSE06's shift. The index is at 633 nm, from ε∞ in a finite field, with that spectrum's dispersion. A defect's absorption can pull a cell's index below √ε∞.", "check_against_measurements": {"summary": "Against measurements on deposited films, at their measured densities, this method's mean error, and its root-mean-square error in a change, were: Young's modulus 15% high and 31% (9 cases, and 4 with no value); index 31% high and 76% (10 cases, and 7 with no value); dielectric constant κ 4% low and 23% (13 cases, and 1 with no value). Over amorphous materials of all sorts, they were 1% high and 2% for 50 bond lengths, and 1% high and 13% for 53 coordination numbers. The index did no better than predicting no change. No formation energy or thermal conductivity was compared.", "properties": {"Young's modulus": {"bar": "missed, with an error in a change of 31%, against a bar of 22% and 143% for predicting no change", "least_change_taken_as_resolved": "37%"}, "dielectric constant κ": {"bar": "missed, with an error in a change of 23%, against a bar of 15% and 40% for predicting no change", "least_change_taken_as_resolved": "27%"}, "mean bond length": {"bar": "missed, with an error in a change of 2.7% among films, against a bar of 2% and 22% for predicting no change", "least_change_taken_as_resolved": "4%"}, "mean coordination number": {"bar": "missed, with an error in a change of 13% (15% among films), against a bar of 10% and 69% for predicting no change", "least_change_taken_as_resolved": "17%"}}, "failed": {"refractive index": "an error in a change of 76%, against a bar of 3.5% and 18% for predicting no change"}}, "atoms_in_the_cell": {"H": 50, "O": 7, "Si": 79}, "density_g_per_cm3": 1.886, "youngs_modulus_gpa": 54.834, "mean_coordination": 3.837, "mean_bond_length_angstrom": 2.285, "formation_energy_ev_per_atom": -0.059, "pressure_gpa": 1.035, "bulk_modulus_gpa": 37.92, "shear_modulus_gpa": 21.777, "failures": [], "structure_from_the_learned_potential": {"cubic_cell_side_angstrom": 12.799, "positions_angstrom": {"H": [[1.183, 8.084, 11.663], [12.365, 9.83, 4.507], [6.186, 5.654, 0.493], [7.892, 5.027, 3.739], [1.97, 6.361, 10.232], [6.217, 10.089, 1.237], [6.492, 6.747, 6.516], [0.39, 6.108, 12.715], [6.416, 6.194, 2.26], [4.24, 2.597, 6.014], [10.67, 7.408, 1.951], [11.385, 5.444, 1.293], [2.184, 8.444, 2.094], [6.81, 7.923, 0.523], [10.962, 7.556, 9.362], [0.189, 8.209, 6.969], [0.407, 8.77, 3.351], [11.725, 7.256, 11.436], [8.569, 7.434, 3.038], [5.084, 8.33, 11.682], [3.168, 9.086, 6.432], [5.55, 4.684, 3.919], [12.355, 7.002, 4.71], [5.288, 5.079, 8.587], [7.846, 6.457, 11.745], [5.479, 6.319, 11.109], [9.413, 5.395, 2.147], [11.708, 4.765, 4.536], [5.188, 3.603, 1.35], [5.904, 2.773, 8.168], [1.053, 5.205, 5.416], [8.598, 5.959, 5.769], [2.708, 7.104, 12.481], [8.586, 7.933, 8.074], [2.241, 4.782, 12.141], [12.097, 5.831, 6.37], [6.494, 3.347, 5.929], [9.773, 3.167, 0.717], [3.721, 3.682, 8.421], [12.753, 8.712, 1.592], [7.693, 4.296, 0.947], [2.236, 1.846, 6.192], [4.552, 8.733, 2.436], [10.623, 8.537, 7.21], [9.561, 5.512, 11.63], [4.65, 1.378, 0.656], [2.318, 3.658, 6.697], [10.229, 8.964, 4.222], [8.441, 5.98, 9.261], [5.057, 7.248, 8.401]], "O": [[3.672, 6.476, 3.269], [4.758, 7.899, 5.102], [1.076, 6.398, 2.765], [2.474, 4.238, 3.15], [3.487, 5.72, 5.851], [2.032, 7.683, 4.91], [1.702, 5.859, 7.798]], "Si": [[12.564, 8.474, 11.461], [3.058, 5.736, 0.133], [0.434, 3.053, 0.807], [5.622, 2.172, 5.69], [5.552, 11.422, 1.333], [8.361, 10.928, 9.041], [10.559, 12.74, 11.31], [3.315, 11.098, 0.715], [6.359, 7.43, 5.197], [10.788, 4.858, 11.112], [1.133, 2.131, 11.595], [4.222, 0.437, 8.481], [5.537, 3.265, 11.245], [9.69, 0.842, 6.256], [11.86, 1.838, 6.269], [1.154, 1.013, 5.62], [6.13, 0.308, 7.048], [12.728, 11.729, 0.621], [11.913, 2.15, 2.57], [6.314, 12.578, 12.204], [8.118, 7.486, 12.766], [11.959, 9.529, 0.651], [1.101, 1.262, 3.326], [10.46, 12.312, 0.856], [4.54, 2.335, 1.791], [1.062, 5.64, 9.303], [5.48, 8.671, 8.527], [6.59, 5.705, 3.638], [9.116, 2.864, 5.05], [1.609, 11.603, 5.856], [2.799, 11.162, 3.828], [4.407, 0.009, 10.824], [2.52, 5.692, 2.422], [12.229, 5.013, 0.169], [11.338, 3.328, 4.464], [11.18, 5.167, 7.316], [7.095, 10.723, 11.055], [11.547, 6.194, 9.35], [10.132, 0.662, 2.797], [9.756, 10.159, 1.375], [9.02, 4.746, 6.525], [7.485, 9.49, 5.412], [12.212, 10.804, 5.607], [8.28, 0.291, 8.148], [3.252, 9.432, 2.315], [5.119, 9.456, 10.712], [1.69, 12.207, 2.055], [3.492, 6.964, 4.811], [12.285, 9.814, 9.584], [10.317, 11.996, 4.683], [2.683, 11.568, 7.933], [1.316, 11.267, 9.864], [4.149, 9.954, 7.104], [0.712, 7.484, 3.942], [3.231, 10.826, 11.201], [7.711, 9.092, 7.756], [5.039, 11.999, 3.616], [8.919, 1.313, 10.258], [6.099, 3.934, 9.075], [3.47, 2.096, 11.164], [10.221, 10.59, 10.411], [2.103, 5.073, 6.435], [0.898, 3.263, 9.526], [11.943, 9.2, 7.336], [0.183, 0.008, 11.301], [2.308, 2.854, 2.264], [11.795, 3.099, 8.192], [8.287, 4.594, 8.729], [5.777, 11.105, 5.695], [8.123, 1.917, 3.087], [9.259, 10.034, 3.861], [8.32, 2.958, 0.986], [5.241, 5.355, 12.212], [8.855, 9.57, 12.098], [3.028, 2.465, 8.899], [7.33, 1.851, 11.946], [5.814, 1.411, 3.524], [9.309, 6.841, 1.893], [9.973, 3.237, 9.66]]}}, "structure_relaxed_by_dft": {"cubic_cell_side_angstrom": 12.799, "positions_angstrom": {"H": [[1.122, 8.073, 11.832], [12.272, 9.744, 4.566], [6.343, 5.591, 0.477], [7.836, 5.02, 3.627], [1.92, 6.355, 10.227], [6.282, 10.122, 1.245], [6.589, 6.709, 6.541], [0.619, 5.703, 12.045], [6.274, 6.253, 2.27], [4.209, 2.661, 6.026], [10.73, 7.448, 1.972], [11.832, 5.958, 0.99], [2.254, 8.401, 1.941], [6.887, 7.883, 0.575], [10.894, 7.565, 9.42], [0.262, 8.263, 7.011], [0.59, 8.911, 3.35], [11.668, 7.217, 11.546], [8.613, 7.263, 3.009], [5.137, 8.353, 11.735], [3.149, 9.069, 6.52], [5.509, 4.669, 3.944], [12.333, 7.155, 4.644], [5.279, 5.031, 8.546], [7.904, 6.485, 11.695], [5.567, 6.355, 11.114], [9.654, 5.317, 2.024], [11.721, 4.757, 4.565], [5.215, 3.634, 1.361], [5.923, 2.714, 8.198], [0.94, 5.344, 5.376], [8.605, 5.972, 5.722], [2.711, 7.069, 12.412], [8.599, 7.91, 8.039], [2.446, 4.663, 12.295], [12.029, 5.948, 6.366], [6.509, 3.352, 5.925], [9.811, 3.052, 0.734], [3.69, 3.708, 8.295], [12.647, 8.722, 1.715], [7.796, 4.317, 0.971], [2.251, 1.779, 6.244], [4.62, 8.687, 2.395], [10.67, 8.469, 7.23], [9.429, 5.32, 11.71], [4.653, 1.397, 0.66], [2.027, 3.638, 6.627], [10.187, 8.916, 4.209], [8.402, 5.971, 9.29], [5.074, 7.26, 8.39]], "O": [[3.691, 6.496, 3.354], [4.745, 7.843, 5.262], [1.116, 6.494, 2.764], [2.441, 4.288, 3.121], [3.385, 5.664, 5.897], [2.041, 7.717, 4.961], [1.575, 5.856, 7.804]], "Si": [[12.503, 8.445, 11.581], [3.166, 5.772, 0.177], [0.379, 3.052, 0.82], [5.587, 2.208, 5.703], [5.586, 11.442, 1.336], [8.373, 10.926, 9.042], [10.535, 12.769, 11.335], [3.361, 11.104, 0.718], [6.348, 7.395, 5.239], [10.683, 4.807, 11.112], [1.106, 2.127, 11.608], [4.167, 0.47, 8.471], [5.526, 3.293, 11.257], [9.677, 0.859, 6.266], [11.867, 1.841, 6.224], [1.17, 0.983, 5.611], [6.085, 0.311, 7.049], [12.716, 11.737, 0.652], [11.912, 2.118, 2.592], [6.314, 12.612, 12.202], [8.183, 7.466, 12.761], [11.902, 9.555, 0.746], [1.137, 1.263, 3.318], [10.439, 12.341, 0.872], [4.524, 2.376, 1.776], [0.989, 5.619, 9.331], [5.508, 8.678, 8.543], [6.526, 5.704, 3.615], [9.091, 2.873, 5.052], [1.58, 11.549, 5.842], [2.761, 11.07, 3.811], [4.393, 0.037, 10.815], [2.55, 5.765, 2.446], [12.325, 5.012, 12.764], [11.31, 3.334, 4.447], [11.151, 5.224, 7.308], [7.093, 10.75, 11.052], [11.449, 6.188, 9.383], [10.107, 0.661, 2.829], [9.685, 10.202, 1.396], [9.004, 4.768, 6.505], [7.44, 9.491, 5.405], [12.175, 10.768, 5.634], [8.244, 0.284, 8.141], [3.311, 9.377, 2.266], [5.139, 9.455, 10.735], [1.709, 12.194, 2.052], [3.47, 6.941, 4.903], [12.287, 9.771, 9.667], [10.298, 11.983, 4.714], [2.642, 11.572, 7.945], [1.311, 11.248, 9.903], [4.14, 9.965, 7.147], [0.753, 7.588, 3.937], [3.249, 10.837, 11.208], [7.734, 9.088, 7.747], [4.992, 11.988, 3.603], [8.894, 1.316, 10.242], [6.094, 3.904, 9.072], [3.454, 2.131, 11.14], [10.225, 10.594, 10.443], [1.942, 5.084, 6.421], [0.877, 3.235, 9.519], [11.958, 9.192, 7.398], [0.173, 0.001, 11.325], [2.283, 2.894, 2.251], [11.811, 3.136, 8.128], [8.272, 4.599, 8.711], [5.719, 11.106, 5.699], [8.083, 1.918, 3.114], [9.237, 10.019, 3.874], [8.343, 2.939, 0.996], [5.335, 5.396, 12.227], [8.839, 9.573, 12.099], [3.024, 2.516, 8.875], [7.326, 1.881, 11.941], [5.749, 1.416, 3.534], [9.419, 6.771, 1.857], [9.977, 3.214, 9.592]]}}, "run_times": ["melt and quenches on learned NEPs in LAMMPS, and an anneal on PET-MAD-S 1.6, 6 runs (134 to 136 atoms): 5,579 to 7,730 s each on 4 vCPUs (AMD EPYC).", "r²SCAN+rVV10 relaxation in VASP, 6 runs (134 to 136 atoms): 1,006 to 2,780 s each on 16 vCPUs (AMD EPYC, Intel Xeon).", "r²SCAN response to a field in VASP, 3 runs (135 to 136 atoms): 1,773 to 4,320 s each on 16 vCPUs (AMD EPYC).", "r²SCAN+rVV10 force constants in VASP, 3 runs (135 to 136 atoms): 1,512 to 2,163 s each on 16 vCPUs (AMD EPYC).", "r²SCAN+rVV10 elastic constants in VASP, 6 runs (134 to 136 atoms): 1,696 to 3,259 s each on 16 vCPUs (AMD EPYC, Intel Xeon).", "HSE06 levels in VASP, 4 runs (134 to 136 atoms): 265 to 358 s each on 16 vCPUs (AMD EPYC).", "r²SCAN optical spectrum in VASP, 4 runs (134 to 136 atoms): 1,056 to 2,098 s each on 16 vCPUs (AMD EPYC, Intel Xeon).", "r²SCAN response to a field in VASP (again, by damped steps, as the Born charges had missed their sum rule) (136 atoms): 13,735 s on 16 vCPUs (AMD EPYC).", "r²SCAN response to a field in VASP, with no result: 312 s on 16 vCPUs (AMD EPYC)."]}